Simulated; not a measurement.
{"formula": "ZnTe", "space_group": "F-43m", "property": "a first look at the mean thermal expansion and, from orthorhombic up, each axis's", "method": {"name": "quasi-harmonic phonons in a learned potential, starting from the crystal as relaxed in r²SCAN+rVV10", "program": "the learned potential PET-OMat", "settings": {"potential": "PET-OMat"}, "run_in": "PET-OMat", "by_quantity": ["bulk modulus: PET-OMat, Reuss's bound at 300 K, on a structure that the potential relaxed and DFT didn't", "Grüneisen parameter, linear thermal expansion: PET-OMat, quasi-harmonic to first order, on a structure that the potential relaxed and DFT didn't, at 300 K", "heat capacity: PET-OMat, quasi-harmonic to first order, at constant pressure, on a structure that the potential relaxed and DFT didn't, at 300 K", "mean linear thermal expansion: PET-OMat, quasi-harmonic to first order, on a structure that the potential relaxed and DFT didn't"], "in_general": "The potential, not DFT, relaxes the crystal, whose phonons are calculated with it pulled and pushed. Grüneisen's relation gives the expansion, at the volume of 0 K. A potential's phonons can change erratically with strain. Which axis expands most is often wrong. The potential gives the forces and stresses. Our own scripts relax the crystal and take its compliance and force constants by finite differences, phonopy interpolates those, and the scripts sum over the modes.", "caveats": ["This first-order formula was chosen here over the full quasi-harmonic one because it matched measured expansions better, and this crystal may have been among those compared."]}, "notes": ["Thermal expansion, quasi-harmonic to first order, in the learned potential PET-OMat, which learned PBE. The potential itself relaxed the crystal, to 29.51 Å³ per atom, and every value here is for that structure, which DFT didn't relax. The phonons are on a dense mesh, with the crystal pulled and pushed a little. It leaves out electrons, spins, defects, melting and other changes of phase, and any anharmonicity beyond the modes' shift with strain."], "values": {"mean_linear_thermal_expansion_at_300_K_by_a_learned_potential_in_10⁻⁶/K": 6.8, "mean_linear_thermal_expansion_from_300_to_1000_K_by_a_learned_potential_in_10⁻⁶/K": 7.2, "mean_Grüneisen_parameter_at_300_K_by_a_learned_potential": 0.63, "thermal_pressure_coefficient_at_300_K_by_a_learned_potential_in_MPa/K": 0.85, "Reuss_bulk_modulus_at_300_K_by_a_learned_potential_in_GPa": "41.2 (and 42.6 at 0 K without vibrations)", "heat_capacity_at_constant_pressure_at_300_K_by_a_learned_potential_in_J/(K·mol_of_atoms)": 24.3, "thermal_expansion_along_a_at_300_K_by_a_learned_potential_in_10⁻⁶/K": 6.8, "thermal_expansion_along_b_at_300_K_by_a_learned_potential_in_10⁻⁶/K": 6.8, "thermal_expansion_along_c_at_300_K_by_a_learned_potential_in_10⁻⁶/K": 6.8}, "structure": {"cell": {"a": 6.082}, "sites": [["Zn", "4a", 0, 0, 0], ["Te", "4c", 0.25, 0.25, 0.25]], "relaxed_in": "r²SCAN+rVV10", "starting_structure": "a measured one from the Crystallography Open Database"}, "notes_on_the_results": {"notes": ["At 300 K the mean linear coefficient is 6.8 × 10⁻⁶/K. The mean coefficient is 3.5 at 100 K, 6.2 at 200 K, 7.0 at 400 K, 7.1 at 500 K, 7.2 at 700 K, 7.3 at 1000 K and 7.3 at 1300 K, and averages 7.2 from 300 to 1000 K. The modes and the stiffness are kept as at 0 K, so a real crystal's coefficient usually rises further when hot.", "At 300 K the coefficient is the mean Grüneisen parameter, 0.63, times the heat capacity, 1.35 J/(K cm³), over three times the bulk modulus, 41.9 GPa by Reuss's bound, all at the volume that zero-point motion gives at 0 K. The first two multiply to the thermal pressure coefficient, by which the pressure rises at fixed volume: 0.85 MPa/K.", "The lowest third of the modes, at 49 cm⁻¹ on average and with 57% of their kinetic energy on Te, have a Grüneisen parameter of −1.23, and add −4.5 × 10⁻⁶/K to the mean coefficient. For the middle third (133 cm⁻¹, 57% on Te) those are 1.44 and 5.2, and for the highest (168 cm⁻¹, 64% on Zn) 1.76 and 6.2.", "Modes with a negative Grüneisen parameter, which stiffen as the crystal swells, take 4.7 × 10⁻⁶/K from the mean coefficient, which is 41% of what the rest adds. They lie at 46 cm⁻¹ on average, with 57% of their kinetic energy on Te.", "Zero-point motion changes the static crystal's volume by +0.35%, and warming to 300 K by a further +0.35%. That takes the bulk modulus from the static crystal's 42.6 GPa to 41.2. The heat capacity at 300 K is 24.2 J/(K·mol of atoms) at constant volume, and 24.3 at constant pressure."]}, "run_times": {"this_calculation": ["The learned potential PET-OMat, relaxation (2 atoms): 8 s on 4 vCPUs (AMD EPYC).", "The learned potential PET-OMat, relaxation, and quasi-harmonic phonons in supercells (2-atom unit cell): 25 s on 4 vCPUs (AMD EPYC).", "Together these used 2.2 vCPU-minutes."]}}